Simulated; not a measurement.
{"formula": "Ta2Ga3", "space_group": "C2/m", "property": "Bader charges", "method": {"name": "r²SCAN, with Bader's analysis of the density", "program": "our DFT code", "known_error": "In our tests on over 100 crystals, our DFT code's and VASP's mean charges of an element differed by 0.01 e in the median, and by about 0.3 e at most, in perchlorates, where our DFT code's match a calculation with all the electrons."}, "notes": ["Sites are numbered by element in the order of the structure's list, and are given only where an element's atoms differ by 0.05 e or more.", "A Bader charge is not an oxidation state: in a salt it's usually smaller, and in an alloy it also counts how the atoms share the space.", "Our own script averages the atoms' charges, and gives any maximum of the density on a bond between two like atoms of a non-metal or metalloid to those atoms.", "Electrons between the atoms, as in an electride, count as an atom's unless the density has a maximum there.", "The values leave out spin–orbit coupling."], "values": {"mean_charges_e": {"Ta": 0.55, "Ga": -0.36}, "charges_of_unlike_sites_e": {"Ga1": -0.44, "Ga2": -0.33}, "mean_basin_volumes_Å3": {"Ta": 16.8, "Ga": 15.9}}, "structure": {"cell": {"a": 9.346, "b": 3.642, "c": 6.386, "beta": 131.55}, "sites": [["Ta", "4i", 0.409, 0, 0.6255], ["Ga", "2a", 0, 0, 0], ["Ga", "4i", 0.1983, 0, 0.7935]], "relaxed_in": "r²SCAN", "starting_structure": "a calculated one from the Alexandria database"}, "ground_state": {"method": "r²SCAN", "program": "our DFT code", "energy_above_hull_meV_per_atom": 98, "magnetic_order": "none"}, "run_times": {"this_property": ["Our DFT code, r²SCAN single point with Bader charges (5 atoms, 1,176 k-points): 55 s on 4 vCPUs (Intel Xeon)."]}}